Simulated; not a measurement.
{"formula": "CaNi4C", "space_group": "P6/mmm", "property": "relaxed structure and formation energy", "method": {"name": "r²SCAN", "program": "dft", "known_error": "On magnetic metals in our tests, it missed measured formation enthalpies by 0.08 eV per atom and volumes by 2% on average. Its competing phases and elements may have used any of our builds. Put on one zero, their energies agreed within 0.13 meV per atom in nine of ten, but about one magnetic run in fifty ended in another state."}, "notes": ["A learned potential took the relaxation's first steps, and DFT finished it. No distortion of lower symmetry was looked for, except any that an order of spins or orbitals brings, so the crystal may be unstable against one.", "The hull is built from a list of measured and predicted phases of these elements, in the same method. Most of those were relaxed by a learned potential and then loosely by DFT, which in a few left the potential's cell as it was.", "In our tests the cohesive energies of 22 transition metals missed by 0.4 eV per atom on average, and a compound carries its elements' errors in proportion.", "The states at the Fermi level are averaged over about 0.1 eV.", "A label such as Ca1 counts that element's sites, in the structure's order.", "The formation energy is relative to fcc Ca, ferromagnetic fcc Ni and graphite.", "Our list of phases has no other structure of this formula, so none was compared."], "caution": "Some of these results are doubtful; see the notes after them.", "structure": {"cell": {"a": 5.014, "c": 6.62}, "sites": [["Ca", "1a", 0, 0, 0], ["Ca", "1b", 0, 0, 0.5], ["Ni", "2c", "1/3", "2/3", 0], ["Ni", "6i", 0.5, 0, 0.3053], ["C", "2d", "1/3", "2/3", 0.5]], "relaxed_in": "r²SCAN", "before_relaxation": {"source": "a calculated one, made by putting other elements into a structure from the Materials Project or the Crystallography Open Database and relaxing it with the learned potential PET-OMat", "space_group": "P6/mmm", "cell": {"a": 5.072, "c": 6.622}, "sites": [["Ca", "1a", 0, 0, 0], ["Ca", "1b", 0, 0, 0.5], ["Ni", "2c", "1/3", "2/3", 0], ["Ni", "6i", 0.5, 0, 0.3066], ["C", "2d", "1/3", "2/3", 0.5]]}}, "values": {"formation_energy_eV_per_atom": -0.11, "energy_above_hull_meV_per_atom": 20, "cohesive_energy_eV_per_atom": 4.83, "band_gap_eV": 0.0, "states_at_fermi_level_per_eV_per_atom": 0.6, "unenhanced_sommerfeld_coefficient_mJ_per_K2_per_mol_of_atoms": 1.41, "density_g_per_cm3": 6.61, "volume_Å3_per_atom": 12.01, "magnetic_order": "antiferromagnetic", "kind_of_order_is_decided_in_this_method": true, "net_moment_μB_per_formula_unit": 0.0, "dimensions_of_bonding": 3, "is_polar": false, "nearest_neighbours_Å": {"Ni–C": 1.94, "Ni–Ni": 2.49, "Ca–Ni": 2.82}, "neighbours": {"Ca1": "18 Ni (6 at 2.89 and 12 at 3.22 Å) and 2 Ca at 3.31 Å", "Ca2": "12 Ni at 2.82 Å, 6 C at 2.89 Å and 2 Ca at 3.31 Å", "Ni1": "9 Ni (6 at 2.49 and 3 at 2.89 Å) and 3 Ca at 2.89 Å", "Ni2": "2 C at 1.94 Å (97° apart), 7 Ni (2 at 2.49, 4 at 2.51 and 1 at 2.58 Å) and 4 Ca (2 at 2.82 and 2 at 3.22 Å)", "C": "6 Ni at 1.94 Å and 3 Ca at 2.89 Å"}, "lowest_mixture_of_other_formulas": [{"formula": "Ca2Ni7", "space_group": "R-3m", "share_of_atoms": 0.375, "formation_energy_eV_per_atom": -0.105, "structure_is_from": "the Materials Project"}, {"formula": "CaNiC2", "space_group": "Cc", "share_of_atoms": 0.333, "formation_energy_eV_per_atom": -0.273, "structure_is_from": "our own calculations"}, {"formula": "Ni", "share_of_atoms": 0.292}], "energy_above_that_mixture_meV_per_atom": 20}, "notes_on_the_results": {"notes": ["Through its 6 C, Ca2 shares edges with 6 Ca. That count leaves out Ni.", "Only some starts reach its moments, and DFT often gives such a metal moments that the real one lacks, so this one's may not be real."]}, "run_times": {"relaxation_and_ground_state": ["The learned potential PET-OMat, first guess at the structure, which DFT may not use (12 atoms): 9 s on 4 vCPUs (AMD EPYC).", "r²SCAN single point, 7 runs (12 atoms): from 8 s (294 k-points, light settings) to 29 s (294 k-points, spin-polarised, light settings) on 4 vCPUs (AMD EPYC), summing to 2.1 min.", "r²SCAN single point, 9 runs (spin-polarised): from 13 s (24 atoms, 147 k-points, light settings) to 86 s (24 atoms, 144 k-points, light settings) on 16 vCPUs (AMD EPYC), summing to 4.6 min.", "r²SCAN relaxation, 2 runs (spin-polarised, 5 steps): 23 s (12 atoms, 384 k-points) and 53 s (24 atoms, 400 k-points) on 16 vCPUs (AMD EPYC).", "r²SCAN single point with band energies (24 atoms, 400 k-points, bands at 87 k-points, spin-polarised): 53 s on 16 vCPUs (AMD EPYC).", "Together these used 2.0 vCPU-hours."]}}